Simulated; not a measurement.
{"series": "Ions by the loss of Cp from ZrCp(OH)ₙ, in the gas", "what_changes": "the number of OH ligands, n", "about": "These values are gathered from the members' own records, and the series may have further members that aren't given here. A pair of members is compared in the methods that have both. The methods disagree on it if two put it in opposite orders, each by more than any stated margin, and it's otherwise too close to tell if one is within that margin. Signs are counted likewise. A percentage is null where the mean size is within the margin. Agreement between methods doesn't show that they're right.", "quantities": [{"quantity": "the threshold at 0 K of dissociative attachment, with the electron on what is lost, in eV", "methods_and_checks": ["A threshold is the least energy that an electron has to bring for the parts at rest, with no barrier or resonance calculated, and a negative one means that the step gives out energy. Single points in PySCF, in a triple-zeta basis with diffuse functions (quadruple zeta for CCSD(T)), on ωB97X-D3(BJ) structures, with a shared spin–orbit shift and, unless the value is vertical, zero-point energy. A member may never have been made. Each ion has the lowest form that any start reached. Other isomers weren't searched for, and may lie lower. Thresholds of attachment aren't checked against measurements."], "members": [{"member": "e⁻ + ZrCp → Zr + Cp⁻", "note": "The doublet of ZrCp lies too close to its quartet to be sure of its spin. One determinant may give only part of the spin–orbit lowering of the free Zr, so thresholds that produce it may be too high.", "ωB97M-V": 2.2, "PBE0-D3(BJ)": 2.71, "r²SCAN-D4": 2.6, "B2GP-PLYP-D3(BJ)": 2.26, "CCSD(T)": 2.22}, {"member": "e⁻ + ZrCp(OH) → Zr(OH) + Cp⁻", "note": "In the reference determinant of B2GP-PLYP-D3(BJ), Zr(OH) is a mixture of spins (⟨S²⟩ is 0.98, against 0.75 for a pure doublet), which makes B2GP-PLYP-D3(BJ) less sure.", "ωB97M-V": 2.69, "PBE0-D3(BJ)": 3.01, "r²SCAN-D4": 2.94, "B2GP-PLYP-D3(BJ)": 2.91, "CCSD(T)": 2.72}, {"member": "e⁻ + ZrCp(OH)2 → Zr(OH)2 + Cp⁻", "note": "The methods disagree on the spin of Zr(OH)2: the singlet is lower in ωB97M-V, by up to 0.05 eV. The relaxed Zr(OH)2 is taken as the triplet in every method.", "ωB97M-V": 2.88, "PBE0-D3(BJ)": 2.79, "r²SCAN-D4": 2.73, "B2GP-PLYP-D3(BJ)": 2.91, "CCSD(T)": 2.91}, {"member": "e⁻ + ZrCp(OH)3 → Zr(OH)3 + Cp⁻", "ωB97M-V": 2.17, "PBE0-D3(BJ)": 2.12, "r²SCAN-D4": 2.09, "B2GP-PLYP-D3(BJ)": 2.22}], "agreement": {"margin": 0.05, "all methods": {"on_each_member's_sign": {"agree": 4, "disagree": 0}, "on_each_pair's_order": {"agree": 4, "disagree": 1, "too_close_to_tell": 1}}, "PBE0-D3(BJ) against ωB97M-V": {"on_each_member's_sign": {"agree": 4, "disagree": 0}, "on_each_pair's_order": {"agree": 4, "disagree": 1, "too_close_to_tell": 1}, "mean_difference": 0.172, "mean_absolute_difference_as_percent_of_the_mean_size": 9.8, "mean_absolute_difference_in_changes_between_members_as_percent_of_their_mean_size": 82.8}, "r²SCAN-D4 against ωB97M-V": {"on_each_member's_sign": {"agree": 4, "disagree": 0}, "on_each_pair's_order": {"agree": 4, "disagree": 1, "too_close_to_tell": 1}, "mean_difference": 0.105, "mean_absolute_difference_as_percent_of_the_mean_size": 8.9, "mean_absolute_difference_in_changes_between_members_as_percent_of_their_mean_size": 75.6}, "B2GP-PLYP-D3(BJ) against ωB97M-V": {"on_each_member's_sign": {"agree": 4, "disagree": 0}, "on_each_pair's_order": {"agree": 4, "disagree": 0, "too_close_to_tell": 2}, "mean_difference": 0.09, "mean_absolute_difference_as_percent_of_the_mean_size": 3.6, "mean_absolute_difference_in_changes_between_members_as_percent_of_their_mean_size": 22.1}, "CCSD(T) against ωB97M-V": {"on_each_member's_sign": {"agree": 3, "disagree": 0}, "on_each_pair's_order": {"agree": 3, "disagree": 0}, "mean_difference": 0.0267, "mean_absolute_difference_as_percent_of_the_mean_size": 1.0, "mean_absolute_difference_in_changes_between_members_as_percent_of_their_mean_size": 1.5}}}, {"quantity": "the threshold at 0 K of dissociative ionisation, in eV", "methods_and_checks": ["A threshold is the least energy that an electron has to bring for the parts at rest, with no barrier or resonance calculated, and a negative one means that the step gives out energy. Single points in PySCF, in a triple-zeta basis with diffuse functions (quadruple zeta for CCSD(T)), on ωB97X-D3(BJ) structures, with a shared spin–orbit shift and, unless the value is vertical, zero-point energy. A member may never have been made. Each ion has the lowest form that any start reached. Other isomers weren't searched for, and may lie lower. The check that follows covers only the members that are marked as within it. On 16 measured thresholds of dissociative ionisation (of halomethanes, three hydrides and three carbonyls), ωB97M-V is off by a mean of 0.25 eV (2.1%), which passes the limit of 3% that was set beforehand, as do its trends."], "members": [{"member": "e⁻ + ZrCp → Zr⁺ + Cp + 2 e⁻", "note": "The doublet of ZrCp lies too close to its quartet to be sure of its spin. One determinant may give only part of the spin–orbit lowering of the free Zr⁺, so thresholds that produce it may be too high.", "ωB97M-V": 10.54, "PBE0-D3(BJ)": 10.77, "r²SCAN-D4": 10.65, "B2GP-PLYP-D3(BJ)": 10.61, "CCSD(T)": 10.66}, {"member": "e⁻ + ZrCp(OH) → Zr(OH)⁺ + Cp + 2 e⁻", "ωB97M-V": 10.69, "PBE0-D3(BJ)": 10.73, "r²SCAN-D4": 10.63, "B2GP-PLYP-D3(BJ)": 10.88, "CCSD(T)": 10.89}, {"member": "e⁻ + ZrCp(OH)2 → Zr(OH)2⁺ + Cp + 2 e⁻", "ωB97M-V": 10.71, "PBE0-D3(BJ)": 10.64, "r²SCAN-D4": 10.53, "B2GP-PLYP-D3(BJ)": 10.87, "CCSD(T)": 10.88}, {"member": "e⁻ + ZrCp(OH)3 → Zr(OH)3⁺ + Cp + 2 e⁻", "ωB97M-V": 10.27, "PBE0-D3(BJ)": 10.19, "r²SCAN-D4": 10.12, "B2GP-PLYP-D3(BJ)": 10.41}], "agreement": {"margin": 0.05, "all methods": {"on_each_member's_sign": {"agree": 4, "disagree": 0}, "on_each_pair's_order": {"agree": 3, "disagree": 1, "too_close_to_tell": 2}}, "PBE0-D3(BJ) against ωB97M-V": {"on_each_member's_sign": {"agree": 4, "disagree": 0}, "on_each_pair's_order": {"agree": 3, "disagree": 1, "too_close_to_tell": 2}, "mean_difference": 0.03, "mean_absolute_difference_as_percent_of_the_mean_size": 1.0, "mean_absolute_difference_in_changes_between_members_as_percent_of_their_mean_size": 70.7}, "r²SCAN-D4 against ωB97M-V": {"on_each_member's_sign": {"agree": 4, "disagree": 0}, "on_each_pair's_order": {"agree": 3, "disagree": 1, "too_close_to_tell": 2}, "mean_difference": -0.07, "mean_absolute_difference_as_percent_of_the_mean_size": 1.2, "mean_absolute_difference_in_changes_between_members_as_percent_of_their_mean_size": 65.3}, "B2GP-PLYP-D3(BJ) against ωB97M-V": {"on_each_member's_sign": {"agree": 4, "disagree": 0}, "on_each_pair's_order": {"agree": 5, "disagree": 0, "too_close_to_tell": 1}, "mean_difference": 0.14, "mean_absolute_difference_as_percent_of_the_mean_size": 1.3, "mean_absolute_difference_in_changes_between_members_as_percent_of_their_mean_size": 25.9}, "CCSD(T) against ωB97M-V": {"on_each_member's_sign": {"agree": 3, "disagree": 0}, "on_each_pair's_order": {"agree": 2, "disagree": 0, "too_close_to_tell": 1}, "mean_difference": 0.163, "mean_absolute_difference_as_percent_of_the_mean_size": 1.5, "mean_absolute_difference_in_changes_between_members_as_percent_of_their_mean_size": 47.1}}}, {"quantity": "the threshold at 0 K of dissociative attachment, with the electron on what remains, in eV", "methods_and_checks": ["A threshold is the least energy that an electron has to bring for the parts at rest, with no barrier or resonance calculated, and a negative one means that the step gives out energy. Single points in PySCF, in a triple-zeta basis with diffuse functions (quadruple zeta for CCSD(T)), on ωB97X-D3(BJ) structures, with a shared spin–orbit shift and, unless the value is vertical, zero-point energy. A member may never have been made. Each ion has the lowest form that any start reached. Other isomers weren't searched for, and may lie lower. Thresholds of attachment aren't checked against measurements."], "members": [{"member": "e⁻ + ZrCp → Zr⁻ + Cp", "note": "The doublet of ZrCp lies too close to its quartet to be sure of its spin. One determinant may give only part of the spin–orbit lowering of the free Zr⁻, so thresholds that produce it may be too high.", "ωB97M-V": 3.69, "PBE0-D3(BJ)": 3.84, "r²SCAN-D4": 3.62, "B2GP-PLYP-D3(BJ)": 3.9, "CCSD(T)": 3.72}, {"member": "e⁻ + ZrCp(OH) → Zr(OH)⁻ + Cp", "note": "In the reference determinant of B2GP-PLYP-D3(BJ), Zr(OH)⁻ is a mixture of spins (⟨S²⟩ is 2.21, against 2.00 for a pure triplet), which makes B2GP-PLYP-D3(BJ) less sure.", "ωB97M-V": 4.04, "PBE0-D3(BJ)": 4.1, "r²SCAN-D4": 4.02, "B2GP-PLYP-D3(BJ)": 4.38, "CCSD(T)": 4.1}, {"member": "e⁻ + ZrCp(OH)2 → Zr(OH)2⁻ + Cp", "ωB97M-V": 4.01, "PBE0-D3(BJ)": 4.07, "r²SCAN-D4": 4.01, "B2GP-PLYP-D3(BJ)": 4.16, "CCSD(T)": 3.99}, {"member": "e⁻ + ZrCp(OH)3 → Zr(OH)3⁻ + Cp", "ωB97M-V": 3.73, "PBE0-D3(BJ)": 3.64, "r²SCAN-D4": 3.6, "B2GP-PLYP-D3(BJ)": 3.78}], "agreement": {"margin": 0.05, "all methods": {"on_each_member's_sign": {"agree": 4, "disagree": 0}, "on_each_pair's_order": {"agree": 4, "disagree": 0, "too_close_to_tell": 2}}, "PBE0-D3(BJ) against ωB97M-V": {"on_each_member's_sign": {"agree": 4, "disagree": 0}, "on_each_pair's_order": {"agree": 4, "disagree": 0, "too_close_to_tell": 2}, "mean_difference": 0.045, "mean_absolute_difference_as_percent_of_the_mean_size": 2.3, "mean_absolute_difference_in_changes_between_members_as_percent_of_their_mean_size": 54.1}, "r²SCAN-D4 against ωB97M-V": {"on_each_member's_sign": {"agree": 4, "disagree": 0}, "on_each_pair's_order": {"agree": 4, "disagree": 0, "too_close_to_tell": 2}, "mean_difference": -0.055, "mean_absolute_difference_as_percent_of_the_mean_size": 1.4, "mean_absolute_difference_in_changes_between_members_as_percent_of_their_mean_size": 33.1}, "B2GP-PLYP-D3(BJ) against ωB97M-V": {"on_each_member's_sign": {"agree": 4, "disagree": 0}, "on_each_pair's_order": {"agree": 4, "disagree": 0, "too_close_to_tell": 2}, "mean_difference": 0.188, "mean_absolute_difference_as_percent_of_the_mean_size": 4.8, "mean_absolute_difference_in_changes_between_members_as_percent_of_their_mean_size": 69.9}, "CCSD(T) against ωB97M-V": {"on_each_member's_sign": {"agree": 3, "disagree": 0}, "on_each_pair's_order": {"agree": 2, "disagree": 0, "too_close_to_tell": 1}, "mean_difference": 0.0233, "mean_absolute_difference_as_percent_of_the_mean_size": 0.9, "mean_absolute_difference_in_changes_between_members_as_percent_of_their_mean_size": 22.9}}}]}